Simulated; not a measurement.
{"formula": "Sr3ZnCoO6", "space_group": "C2/c", "property": "surface energy and band edges", "of": {"face": "(1 1 0)", "terminations": ["Sr, with O at 0.14 Å beneath it as cut", "O, with SrZn at 0.17 Å, O at 0.32 Å, Sr at 1.05 Å and O at 1.24 Å beneath it as cut"]}, "method": {"name": "r²SCAN+U (U = 2.3 eV on Co) on a slab", "program": "dft"}, "notes": ["The cut breaks 23.1 Sr–O (2.51 to 2.69 Å), 4.6 Zn–O (2.12 to 2.18 Å) and 2.3 Co–O (1.89 Å) bonds per nm², for the two new faces together.", "The slab's two sides differ, so its energy and stress are their means, and any pair of numbers is in the order of the terminations.", "In the slab's middle, the orbitals that have a U started from the crystal's own filling. Near its faces they went on from a thinner slab's, which had started from that too. The free atoms were slightly shaken. The outer ions' other fillings weren't searched, and one may lie lower.", "The slab is bare and stoichiometric. A learned potential (PET-OMat) chose its cut and starting positions, from which r²SCAN+U relaxed it, with its middle held.", "The remaining notes are on the crystal's structure and ground state.", "The crystal's structure is within 0.1 Å of space group R-3c.", "In our tests on oxides, the gap in r²SCAN with a U missed measured ones by 0.5 eV on average, and was about as often too wide as too narrow.", "r²SCAN+U can choose the wrong magnetic order, or give one to a crystal that really has none.", "With a U, an order of the d orbitals can distort a crystal far more than it really does."], "caution": "Some of these results are doubtful; see the notes after them.", "structure": {"cell": {"a": 9.02, "b": 9.495, "c": 6.632, "beta": 93.65}, "sites": [["Sr", "4e", 0, 0.1143, 0.25], ["Sr", "8f", 0.1827, 0.4318, 0.3858], ["Zn", "4e", 0, 0.7476, 0.25], ["Co", "4c", 0.25, 0.25, 0], ["O", "8f", 0.0702, 0.3441, 0.0441], ["O", "8f", 0.1321, 0.0929, 0.9143], ["O", "8f", 0.2231, 0.3151, 0.7237]], "relaxed_in": "r²SCAN+U (U = 2.3 eV on Co)", "starting_structure": "a measured one from the Crystallography Open Database", "slab": {"atoms": 66, "thickness_A": 19.6, "surface_cell": {"a": 6.55, "b": 6.63, "gamma": 87.5}}}, "values": {"mean_surface_energy_J_per_m2": null, "ionisation_energy_eV": null, "electron_affinity_eV": null}, "ground_state": {"method": "r²SCAN+U", "program": "dft", "energy_above_hull_meV_per_atom": 0, "magnetic_order": "antiferromagnetic", "kind_of_order_is_decided_in_this_method": false}, "notes_on_the_results": {"notes": ["The slab, or the cell that it's set against, may not have kept the crystal's state of spins and orbitals. So its figures are unreliable, and none is given as a value.", "The remaining notes are on the crystal's structure and ground state.", "The crystal's relaxation began in space group R-3c with 22 atoms in the primitive cell, and didn't keep that symmetry.", "The magnetic order is undecided, since the lowest states are too close to rank with confidence."], "on_the_method": {"known_error": "None applies, since it gives no value."}}, "run_times": {"this_property": ["The learned potential PET-OMat, first guess at the structure, which DFT may not use (22 atoms): 8 s on 4 vCPUs (AMD EPYC).", "The learned potential PET-OMat, screening and relaxations of candidate slabs, 3 runs (at most 96 atoms): from 1.8 min (1 face) to 5.2 min (14 faces) on 16 vCPUs (AMD EPYC), summing to 9.2 min.", "r²SCAN+U single point, 22 runs (spin-polarised): from 30 s (22 atoms, 4×4×4 k-mesh) to 15 min (110 atoms, 12 k-points, cell with vacuum) on 16 vCPUs (Intel Xeon), summing to 1.7 h.", "r²SCAN+U relaxation in a fixed cell, 13 runs (spin-polarised): from 57 s (22 atoms, 72 k-points, 5 steps) to 9.9 min (110 atoms, 6 k-points, cell with vacuum, 6 steps) on 16 vCPUs (Intel Xeon), summing to 60 min.", "r²SCAN+U single point with band energies, 6 runs (spin-polarised): from 34 s (22 atoms, 30 k-points, bands at 1 k-point) to 16 min (110 atoms, 12 k-points, bands at 17 k-points, cell with vacuum) on 16 vCPUs (Intel Xeon), summing to 46 min.", "HSE06 single point with band energies (22 atoms, 30 k-points, bands at 3 k-points, spin-polarised): 2.4 min on 16 vCPUs (Intel Xeon).", "HSE06 single point, with its SCF unconverged (66 atoms, 4 k-points, spin-polarised, cell with vacuum): 29 min on 16 vCPUs (Intel Xeon).", "HSE06 single point, unfinished (66 atoms, 4 k-points, spin-polarised, cell with vacuum): 5.0 h on 16 vCPUs (Intel Xeon).", "HSE06 single point, 3 runs (44 atoms, 4 k-points, spin-polarised, cell with vacuum): 83 min to 3.2 h each on 16 vCPUs (Intel Xeon), summing to 7.6 h.", "Together these used 268 vCPU-hours.", "These runs were for 5 cuts of its faces together."]}}